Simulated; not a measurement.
{"formula": "C18H20Li2O12", "space_group": "P-1", "property": "electric field gradients and quadrupole couplings", "method": {"name": "r²SCAN+rVV10", "program": "dft", "known_error": "In our tests on 74 crystals, 83 quadrupole couplings of various elements lay typically 10% from the measured ones, and within 25% four times in five, though small ones can be far off."}, "notes": ["The gradients are for atoms at rest. Vzz is the tensor's principal value of largest size. A coupling is the size of eQVzz/h, for the isotope's tabulated quadrupole moment Q (Stone, IAEA, INDC(NDS)-0833, 2021). A site's number counts its element's sites in the structure's order.", "Our tests had no ²H. Where water or a CH₃, NH₃ or NH₄ group turns, a measured coupling is an average, and can be far smaller."], "caution": "Some of these results are doubtful; see the notes after them.", "structure": {"cell": {"a": 7.457, "b": 7.758, "c": 9.139, "alpha": 62.14, "beta": 81.78, "gamma": 81.18}, "sites": [["Li", "2i", 0.1189, 0.2598, 0.1916], ["H", "2i", 0.0613, 0.2001, 0.9414], ["H", "2i", 0.1016, 0.0021, 0.0955], ["H", "2i", 0.2218, 0.5792, 0.1013], ["H", "2i", 0.2257, 0.5488, 0.9438], ["H", "2i", 0.3412, 0.8701, 0.947], ["H", "2i", 0.369, 0.8853, 0.6646], ["H", "2i", 0.4358, 0.0956, 0.8618], ["H", "2i", 0.4633, 0.1113, 0.5784], ["H", "2i", 0.4309, 0.1141, 0.1379], ["H", "2i", 0.5013, 0.4693, 0.7878], ["C", "2i", 0.0634, 0.7228, 0.4754], ["C", "2i", 0.1162, 0.1761, 0.5288], ["C", "2i", 0.1691, 0.6482, 0.6153], ["C", "2i", 0.168, 0.6827, 0.3492], ["C", "2i", 0.3497, 0.5625, 0.5727], ["C", "2i", 0.3484, 0.5807, 0.4135], ["C", "2i", 0.3746, 0.0152, 0.6804], ["C", "2i", 0.4334, 0.9643, 0.8474], ["C", "2i", 0.5009, 0.4817, 0.6644], ["O", "2i", 0.1057, 0.1422, 0.0508], ["O", "2i", 0.1256, 0.651, 0.7507], ["O", "2i", 0.1295, 0.7243, 0.2071], ["O", "2i", 0.1927, 0.1172, 0.6701], ["O", "2i", 0.1951, 0.1447, 0.4139], ["O", "2i", 0.2523, 0.4819, 0.0601]], "relaxed_in": "r²SCAN+rVV10", "starting_structure": "a measured one from the Crystallography Open Database"}, "values": {"sites": {"Li": {"Vzz_1e21_V_per_m2": 0.137, "asymmetry": 0.45, "Vzz_axis": "at 75° to its shortest bond (to O)", "isotope": "7Li", "quadrupole_coupling_size_MHz": 0.133, "highest_NQR_line_MHz": 0.068}, "H1": {"Vzz_1e21_V_per_m2": 3.92, "asymmetry": 0.14, "isotope": "2H", "quadrupole_coupling_size_MHz": 0.271, "highest_NQR_line_MHz": 0.212}, "H2": {"Vzz_1e21_V_per_m2": 3.89, "asymmetry": 0.15, "isotope": "2H", "quadrupole_coupling_size_MHz": 0.269, "highest_NQR_line_MHz": 0.212}, "H3": {"Vzz_1e21_V_per_m2": 3.64, "asymmetry": 0.12, "isotope": "2H", "quadrupole_coupling_size_MHz": 0.252, "highest_NQR_line_MHz": 0.196}, "H4": {"Vzz_1e21_V_per_m2": 3.62, "asymmetry": 0.12, "isotope": "2H", "quadrupole_coupling_size_MHz": 0.25, "highest_NQR_line_MHz": 0.195}, "H5": {"Vzz_1e21_V_per_m2": 2.82, "asymmetry": 0.03, "isotope": "2H", "quadrupole_coupling_size_MHz": 0.195, "highest_NQR_line_MHz": 0.147}, "H6": {"Vzz_1e21_V_per_m2": 2.75, "asymmetry": 0.07, "isotope": "2H", "quadrupole_coupling_size_MHz": 0.19, "highest_NQR_line_MHz": 0.146}, "H7": {"Vzz_1e21_V_per_m2": 2.83, "asymmetry": 0.04, "isotope": "2H", "quadrupole_coupling_size_MHz": 0.196, "highest_NQR_line_MHz": 0.149}, "H8": {"Vzz_1e21_V_per_m2": 2.73, "asymmetry": 0.07, "isotope": "2H", "quadrupole_coupling_size_MHz": 0.189, "highest_NQR_line_MHz": 0.145}, "H9": {"Vzz_1e21_V_per_m2": 2.86, "asymmetry": 0.03, "isotope": "2H", "quadrupole_coupling_size_MHz": 0.198, "highest_NQR_line_MHz": 0.15}, "H10": {"Vzz_1e21_V_per_m2": 2.76, "asymmetry": 0.05, "isotope": "2H", "quadrupole_coupling_size_MHz": 0.191, "highest_NQR_line_MHz": 0.145}, "C1": {"Vzz_1e21_V_per_m2": 0.58, "asymmetry": 0.53}, "C2": {"Vzz_1e21_V_per_m2": -3.07, "asymmetry": 0.93}, "C3": {"Vzz_1e21_V_per_m2": 4.31, "asymmetry": 0.37}, "C4": {"Vzz_1e21_V_per_m2": 4.22, "asymmetry": 0.38}, "C5": {"Vzz_1e21_V_per_m2": 2.91, "asymmetry": 0.28}, "C6": {"Vzz_1e21_V_per_m2": 2.9, "asymmetry": 0.3}, "C7": {"Vzz_1e21_V_per_m2": 5.06, "asymmetry": 0.05}, "C8": {"Vzz_1e21_V_per_m2": 0.7, "asymmetry": 0.13}, "C9": {"Vzz_1e21_V_per_m2": 3.25, "asymmetry": 0.15}, "O1": {"Vzz_1e21_V_per_m2": -15.4, "asymmetry": 0.75, "isotope": "17O", "quadrupole_coupling_size_MHz": 9.52, "highest_NQR_line_MHz": 2.62}, "O2": {"Vzz_1e21_V_per_m2": -15.0, "asymmetry": 0.21, "isotope": "17O", "quadrupole_coupling_size_MHz": 9.27, "highest_NQR_line_MHz": 2.76}, "O3": {"Vzz_1e21_V_per_m2": -15.2, "asymmetry": 0.24, "isotope": "17O", "quadrupole_coupling_size_MHz": 9.41, "highest_NQR_line_MHz": 2.79}, "O4": {"Vzz_1e21_V_per_m2": 15.2, "asymmetry": 0.38, "isotope": "17O", "quadrupole_coupling_size_MHz": 9.42, "highest_NQR_line_MHz": 2.75}, "O5": {"Vzz_1e21_V_per_m2": -13.8, "asymmetry": 0.38, "isotope": "17O", "quadrupole_coupling_size_MHz": 8.56, "highest_NQR_line_MHz": 2.5}, "O6": {"Vzz_1e21_V_per_m2": -13.5, "asymmetry": 0.85, "isotope": "17O", "quadrupole_coupling_size_MHz": 8.39, "highest_NQR_line_MHz": 2.27}}}, "ground_state": {"method": "r²SCAN+rVV10", "program": "dft", "energy_above_hull_meV_per_atom": 157, "magnetic_order": "none"}, "notes_on_the_results": {"notes": ["Where the asymmetry is near 1, Vzz's sign and axis say little.", "The remaining notes are on the crystal's structure and ground state.", "Its volume ends 8% smaller than in the measured structure from which it began. The calculation leaves out thermal and zero-point expansion.", "In our tests on crystals of molecules, so narrow a gap in r²SCAN+rVV10 was typically 25 to 40% narrower than HSE06's, which may itself be too narrow."]}, "run_times": {"this_property": ["r²SCAN+rVV10 single point with electric field gradients (52 atoms, 96 k-points): 24 s on 16 vCPUs (AMD EPYC)."]}}